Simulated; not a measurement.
{"formula": "Ca5Te3O14", "space_group": "Cmce", "property": "electronic permittivity and Born charges", "method": {"name": "HSE06 perturbation theory, with the ions held, on the structure from r²SCAN", "program": "dft", "known_error": "In our tests of HSE06 on 19 crystals without moments, the electronic permittivity was typically 2% from the measured one, and at worst 35% too low."}, "notes": ["The indices and the reflectance, at normal incidence, hold well below the gap and above the vibrations, and the polarisability is by Clausius and Mossotti's relation. A single permittivity is a mean over directions, and the single index and the reflectance follow from the mean electronic permittivity. The principal indices are listed lowest first, and the birefringence is their spread.", "Tensors have x along a and y in the plane of a and b, and a Born tensor is that of the atom at its site's listed position, with a row for each direction of the field. An element's sites are numbered in the structure's order.", "The structure's stability wasn't tested in HSE06.", "The values leave out spin–orbit coupling.", "The remaining notes are on the crystal's structure and ground state.", "The gap in r²SCAN is typically 20 to 30% too narrow, by our tests."], "structure": {"cell": {"a": 10.443, "b": 10.397, "c": 10.477}, "sites": [["Ca", "4a", 0, 0, 0], ["Ca", "8e", 0.25, 0.0178, 0.25], ["Ca", "8f", 0, 0.2457, 0.7738], ["Te", "4b", 0.5, 0, 0], ["Te", "8c", 0.25, 0.25, 0], ["O", "8f", 0, 0.0552, 0.6695], ["O", "16g", 0.1272, 0.1206, 0.4367], ["O", "16g", 0.143, 0.1798, 0.1295], ["O", "16g", 0.165, 0.1317, 0.8879]], "relaxed_in": "r²SCAN", "starting_structure": "a calculated one from the Materials Project"}, "values": {"electronic_permittivity": 3.41, "refractive_index": 1.85, "principal_refractive_indices": [1.827, 1.855, 1.856], "birefringence": 0.029, "reflectance_below_the_gap": 0.088, "electronic_polarisability_Å3_per_formula_unit": 30.2, "electronic_permittivity_tensor": [[3.44, 0, 0], [0, 3.45, 0], [0, 0, 3.34]], "born_charges_e": [{"site": "Ca1", "mean": 2.54, "tensor": [[2.89, 0, 0], [0, 2.78, -0.11], [0, -0.08, 1.94]]}, {"site": "Ca2", "mean": 2.51, "tensor": [[2.03, 0, -0.19], [0, 2.66, 0], [0.01, 0, 2.84]]}, {"site": "Ca3", "mean": 2.52, "tensor": [[2.62, 0, 0], [0, 2.1, 0.27], [0, 0.16, 2.83]]}, {"site": "Te1", "mean": 5.36, "tensor": [[5.92, 0, 0], [0, 5.89, 1.21], [0, -0.05, 4.26]]}, {"site": "Te2", "mean": 5.14, "tensor": [[5.36, -0.63, 0.6], [-0.5, 5.44, -0.55], [0.02, 0.11, 4.61]]}, {"site": "O1", "mean": -1.91, "tensor": [[-1.7, 0, 0], [0, -1.91, -0.36], [0, -0.41, -2.11]]}, {"site": "O2", "mean": -2.16, "tensor": [[-2.47, -1.13, 0.01], [-1.03, -2.44, 0.05], [0.02, 0.03, -1.57]]}, {"site": "O3", "mean": -1.96, "tensor": [[-1.99, -0.06, 0.45], [0, -1.78, 0.25], [0.4, 0.25, -2.12]]}, {"site": "O4", "mean": -1.98, "tensor": [[-1.9, -0.15, -0.22], [-0.21, -2.09, -0.38], [-0.26, -0.42, -1.95]]}]}, "ground_state": {"method": "r²SCAN", "program": "dft", "energy_above_hull_meV_per_atom": 0, "magnetic_order": "none"}, "run_times": {"this_property": ["HSE06 single point (44 atoms, 8 k-points): 48 s on 16 vCPUs (Intel Xeon).", "HSE06 DFPT permittivity and Born charges with their ground state (44 atoms, 8 k-points, further k-points of its own for the field's response): 6.7 min on 32 vCPUs (Intel Xeon).", "Together these used 3.8 vCPU-hours."]}}